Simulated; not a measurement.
{"formula": "TlFeF3", "space_group": "Cmmm", "property": "magnetic ground state among collinear orders", "method": {"name": "r²SCAN+U (U = 2.5 eV on Fe)", "program": "dft", "known_error": "On oxides and halides with a U in our tests, it told rightly whether a magnet has a net moment or is an antiferromagnet in 158 of 184, missed measured ordered moments by 0.3 μB on average, and gave an order to 10 of 11 that really have none. Its competing phases and elements may have used one too. Put on one zero, their energies agreed within 0.13 meV per atom in nine of ten, but about one magnetic run in fifty ended in another state."}, "notes": ["The moments are spins alone, and a site's is that within a sphere whose radius is about 0.4 of its atom's shortest bond.", "The values with spin–orbit coupling rest on a further run, with no atom moved and the spins started along c. All the others leave it out.", "In our tests on five chlorides and bromides, the gap in r²SCAN with a U was up to 1.5 eV too narrow. We have tested no fluoride, whose gap may be several eV too narrow.", "With spin–orbit coupling a gap in r²SCAN+U is usually too narrow, so it needn't be nearer the real one than the gap without.", "With a U, an order of the d orbitals can distort a crystal far more than it really does."], "caution": "Some of these results are doubtful; see the notes after them.", "structure": {"cell": {"a": 5.764, "b": 5.97, "c": 4.247}, "sites": [["Tl", "2a", 0, 0, 0], ["Fe", "2c", 0.5, 0, 0.5], ["F", "2b", 0.5, 0, 0], ["F", "4f", 0.25, 0.25, 0.5]], "relaxed_in": "r²SCAN+U (U = 2.5 eV on Fe)", "starting_structure": "a calculated one from the Materials Cloud three-dimensional crystals database, as copied in the data set Massive Atomic Diversity"}, "values": {"magnetic_order": "antiferromagnetic", "kind_of_order_is_decided_in_this_method": true, "net_moment_μB_per_formula_unit": 0.0, "site_moments_μB": {"Fe": [3.49, -3.49]}, "with_spin_orbit": {"sizes_of_spin_moments_μB": {"Fe": 3.49}}, "without_it_on_the_same_k_points": {"sizes_of_spin_moments_μB": {"Fe": 3.49}}, "list_of_orders": [{"order": "the ground state's order (spins opposed in all of the Fe–Fe pairs at 4.16 Å, all at 4.25 Å and none at 5.77 Å)", "energy_meV_per_magnetic_atom": -34}, {"order": "spins opposed in all of the Fe–Fe pairs at 4.16 Å, none at 4.25 Å and none at 5.77 Å", "energy_meV_per_magnetic_atom": -25}, {"order": "spins opposed in half of the Fe–Fe pairs at 4.16 Å, all at 4.25 Å and all at 5.77 Å", "energy_meV_per_magnetic_atom": -23}, {"order": "spins opposed in half of the Fe–Fe pairs at 4.16 Å, all at 4.25 Å and none at 5.77 Å", "energy_meV_per_magnetic_atom": -23}, {"order": "parallel spins", "energy_meV_per_magnetic_atom": 0}]}, "ground_state": {"method": "r²SCAN+U", "program": "dft", "energy_above_hull_meV_per_atom": 0}, "notes_on_the_results": {"notes": ["By their coarse meshes of k-points, the list's energies can be several meV off.", "In a separate calculation of its elastic constants at 0 K, a strain lowered the structure's energy, so it came out mechanically unstable. These values are for it undistorted.", "The crystal's relaxation began in space group Pm-3m with 5 atoms in the primitive cell, and didn't keep that symmetry.", "Spins are opposed in all of the Fe–Fe pairs at 4.15 Å and in all at 4.25 Å. The pairs that F bridges at over 140° are Fe–F–Fe at 4.15 Å (180°) and 4.25 Å (180°), all opposed.", "This is the lowest state found from eight collinear starts. The list's distances and energies, per Fe, are from rougher runs with fewer k-points, on the structure relaxed from parallel spins. With the two compared states relaxed and with the full k-points, this state lies 35 meV per Fe below parallel spins. The list leaves out further states, from −12.8 up.", "The electrons with a U may settle in several states, and this is the lowest that a search found in this cell. The orbitals with a U have less symmetry than the starting structure, and the atoms were free to follow. A run that starts from free atoms' orbitals, with high parallel spins, ends instead in a metal. That lies 208 meV per atom above the lowest state that a search of the orbitals finds, with both on a starting guess that a learned potential had relaxed and DFT hadn't."]}}